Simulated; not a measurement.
{"formula": "C13H13N3O2S", "space_group": "P-1", "property": "orbital make-up of the electronic states", "method": {"name": "r²SCAN+rVV10, with Löwdin's projections of the states", "program": "our DFT code", "known_error": "In our tests on 61 crystals, our DFT code and VASP agreed within 0.05 eV on a centre and 1 point on a share nine times in ten, but another choice of orbitals often changes a share by 10 to 60% of itself, and typically moves a centre by 0.1 eV, or by 0.3 for an early metal's d and 0.7 for a metal's p."}, "notes": ["Our DFT code projects the states on free atoms' orbitals, made orthogonal by Löwdin's method, and our own script averages over energy, so counts and shares are approximate.", "A shell's centre is the mean energy of the middle 80% of its filled states, over all its element's atoms, and its marks are the means around their 10% and 90% points. Its count includes its share of the bonds, so a formally empty shell has one too.", "What a shell has below the lowest energy that is counted, as in the 2s bands of N, O and F, is left out, so its count can be short.", "Energies are from the valence-band top, and states are counted down to −12 eV. A shell may have gaps between its marks, so its centre is a mean and needn't be a level. Weight in a distant band can pull a mark far out, and the centre too.", "The shares of the highest filled and the lowest empty state are means over any states that are degenerate with them. Those within 0.3 eV can differ, since a flatter band nearby can outweigh that state.", "The rest of the states lies in shells that aren't named, such as most elements' outer s, or in no orbital, as between the atoms.", "The remaining notes are on the crystal's structure and ground state.", "In a crystal of molecules, the gap in r²SCAN+rVV10 was typically 35 to 45% narrower than by G₀W₀ in our tests."], "structure": {"cell": {"a": 8.666, "b": 9.744, "c": 9.6, "alpha": 60.38, "beta": 67.21, "gamma": 62.67}, "sites": [["C", "2i", 0.0846, 0.2939, 0.1538], ["C", "2i", 0.1718, 0.7552, 0.1123], ["C", "2i", 0.2103, 0.0005, 0.4042], ["C", "2i", 0.2165, 0.3393, 0.5392], ["C", "2i", 0.2287, 0.3567, 0.1254], ["C", "2i", 0.2282, 0.449, 0.5838], ["C", "2i", 0.2774, 0.0462, 0.5808], ["C", "2i", 0.2783, 0.5858, 0.1041], ["C", "2i", 0.2848, 0.1669, 0.6265], ["C", "2i", 0.3204, 0.7727, 0.6162], ["C", "2i", 0.3369, 0.8739, 0.669], ["C", "2i", 0.3621, 0.1147, 0.7553], ["C", "2i", 0.3679, 0.2346, 0.79], ["H", "2i", 0.0329, 0.6592, 0.7628], ["H", "2i", 0.0489, 0.3453, 0.0357], ["H", "2i", 0.0843, 0.8321, 0.0246], ["H", "2i", 0.0912, 0.7451, 0.2346], ["H", "2i", 0.1545, 0.3857, 0.4386], ["H", "2i", 0.1771, 0.5837, 0.5174], ["H", "2i", 0.2628, 0.8188, 0.0829], ["H", "2i", 0.3604, 0.5934, -0.0169], ["H", "2i", 0.3585, 0.6373, 0.6812], ["H", "2i", 0.3648, 0.5072, 0.1927], ["H", "2i", 0.3955, 0.8196, 0.7734], ["H", "2i", 0.4224, -0.0164, 0.8264], ["H", "2i", 0.4284, 0.1961, 0.8893], ["O", "2i", 0.155, 0.5033, 0.1426], ["O", "2i", 0.3868, 0.2921, 0.0846], ["N", "2i", 0.2131, 0.1098, 0.4465], ["N", "2i", 0.2561, 0.834, 0.4839], ["N", "2i", 0.3018, 0.3994, 0.7078], ["S", "2i", 0.1488, 0.0717, 0.2198]], "relaxed_in": "r²SCAN+rVV10", "starting_structure": "a measured one from the Crystallography Open Database"}, "values": {"filled_shells": {"C 2p": {"electrons_per_atom": 2.7, "centre_eV": -5.08, "lower_mark_eV": -9.4, "upper_mark_eV": -1.4}, "H 1s": {"electrons_per_atom": 0.7, "centre_eV": -5.49, "lower_mark_eV": -9.9, "upper_mark_eV": -2.7}, "O 2p": {"electrons_per_atom": 4.5, "centre_eV": -4.15, "lower_mark_eV": -8.3, "upper_mark_eV": -1.3}, "N 2p": {"electrons_per_atom": 3.6, "centre_eV": -3.46, "lower_mark_eV": -9.5, "upper_mark_eV": -0.5}, "S 3p": {"electrons_per_atom": 3.9, "centre_eV": -2.46, "lower_mark_eV": -6.5, "upper_mark_eV": -0.1}}, "shares_within_0.3_eV_of_the_valence_band_top_percent": {"S 3p": 54, "C 2p": 24, "N 2p": 17, "H 1s": 2, "O 2p": 1, "the rest": 2}, "shares_within_0.3_eV_of_the_conduction_band_bottom_percent": {"C 2p": 61, "N 2p": 34, "the rest": 4}, "shares_of_the_highest_filled_state_percent": {"S 3p": 51, "C 2p": 31, "N 2p": 14, "H 1s": 1, "O 2p": 1, "the rest": 2}, "shares_of_the_lowest_empty_state_percent": {"C 2p": 63, "N 2p": 33, "the rest": 4}}, "ground_state": {"method": "r²SCAN+rVV10", "program": "our DFT code", "energy_above_hull_meV_per_atom": 228, "magnetic_order": "none"}, "notes_on_the_results": {"notes": ["The remaining notes are on the crystal's structure and ground state.", "Its volume ends 8% smaller than in the measured structure from which it began. The calculation leaves out thermal and zero-point expansion."]}, "run_times": {"this_property": ["Our DFT code, r²SCAN+rVV10 single point with density of states (64 atoms, 48 k-points, 441-point k-mesh for the density of states): 2.9 min on 16 vCPUs (AMD EPYC)."]}}